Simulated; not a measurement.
{"formula": "Co2Ir6Ga", "space_group": "P4_2/mnm", "property": "relaxed structure and formation energy", "method": {"name": "r²SCAN", "program": "dft", "known_error": "On magnetic metals in our tests, it missed measured formation enthalpies by 0.08 eV per atom and volumes by 2% on average. Its competing phases and elements may have used any of our builds. Put on one zero, their energies agreed within 0.13 meV per atom in nine of ten, but about one magnetic run in fifty ended in another state."}, "notes": ["A learned potential took the relaxation's first steps, and DFT finished it. No distortion of lower symmetry was looked for, except any that an order of spins or orbitals brings, so the crystal may be unstable against one.", "The values with spin–orbit coupling rest on a further run, with no atom moved and the spins started along c. All the others leave it out.", "The hull is built from a list of measured and predicted phases of these elements, in the same method. Most of those were relaxed by a learned potential and then loosely by DFT, which in a few left the potential's cell as it was.", "In our tests the cohesive energies of 22 transition metals missed by 0.4 eV per atom on average, and a compound carries its elements' errors in proportion.", "The states at the Fermi level are averaged over about 0.1 eV.", "A label such as Ir1 counts that element's sites, in the structure's order.", "The formation energy is relative to ferromagnetic fcc Co (lower in r²SCAN than its usual form), fcc Ir and α-Ga.", "Our list of phases has no other structure of this formula, so none was compared.", "r²SCAN puts the magnetic metals Cr, Fe and Co too low in energy beside many of their compounds, so one that has been made can seem unstable, most of all where that element is among its competing phases. In our tests, the formation energies of CoSb, Co₂P, Zr₂Co, HfCo₂, FeGe, FeSi and Cr₃Si lay about 0.1 to 0.2 eV per atom above measured ones, but those of Pt's alloys with Cr or Fe (CrPt₃, FePt, FePt₃ and Fe₃Pt) lay about as far below.", "r²SCAN can give a metal moments that are too large, or that the real one lacks, and can choose the wrong order."], "caution": "Some of these results are doubtful; see the notes after them.", "values": {"formation_energy_eV_per_atom": -0.033, "energy_above_hull_meV_per_atom": 65, "cohesive_energy_eV_per_atom": 6.15, "band_gap_eV": 0.0, "states_at_fermi_level_per_eV_per_atom": 0.8, "unenhanced_sommerfeld_coefficient_mJ_per_K2_per_mol_of_atoms": 1.88, "density_g_per_cm3": 18.16, "volume_Å3_per_atom": 13.62, "magnetic_order": "ferromagnetic", "kind_of_order_is_decided_in_this_method": false, "net_moment_μB_per_formula_unit": 4.92, "formation_energy_with_spin_orbit_eV_per_atom": -0.037, "band_gap_with_spin_orbit_eV": 0.0, "states_at_fermi_level_with_spin_orbit_per_eV_per_atom": 0.77, "dimensions_of_bonding": 3, "is_polar": false, "nearest_neighbours_Å": {"Ir–Ir": 2.63, "Co–Ir": 2.64, "Ir–Ga": 2.66}, "neighbours": {"Co": "10 Ir at 2.64 to 2.72 Å and 2 Ga at 2.77 Å [cuboctahedron]", "Ir1": "6 Ir (2 at 2.63 and 4 at 2.72 Å), 4 Co (2 at 2.64 and 2 at 2.72 Å) and 2 Ga at 2.66 Å [cuboctahedron]", "Ir2": "8 Ir at 2.63 to 2.72 Å, 3 Co (2 at 2.65 and 1 at 2.66 Å) and 1 Ga at 2.66 Å [cuboctahedron]", "Ga": "8 Ir at 2.66 Å and 4 Co at 2.77 Å [cuboctahedron]"}, "shortest_distances_of_other_pairs_Å": {"Co–Co": 3.83, "Ga–Ga": 3.83}, "lowest_mixture_of_other_formulas": [{"formula": "Ir", "share_of_atoms": 0.556}, {"formula": "IrGa", "space_group": "C2/m", "share_of_atoms": 0.222, "formation_energy_eV_per_atom": -0.441, "structure_is_by_analogy": true}, {"formula": "Co", "share_of_atoms": 0.222}], "energy_above_that_mixture_meV_per_atom": 65}, "structure": {"cell": {"a": 8.003, "c": 3.828}, "sites": [["Co", "4f", 0.3233, 0.3233, 0], ["Ir", "4g", 0.3373, 0.6627, 0], ["Ir", "8i", 0.0086, 0.6681, 0], ["Ga", "2a", 0, 0, 0]], "relaxed_in": "r²SCAN", "before_relaxation": {"source": "a calculated one from the Alexandria database", "space_group": "P4_2/mnm", "cell": {"a": 8.066, "c": 3.83}, "sites": [["Co", "4f", 0.3234, 0.3234, 0], ["Ir", "4g", 0.3333, 0.6667, 0], ["Ir", "8i", 0.0057, 0.6686, 0], ["Ga", "2a", 0, 0, 0]]}}, "notes_on_the_results": {"notes": ["The IrGa in the mixture lies 11 meV per atom below a measured form, which is in space group Pm-3m (COD 1523837).", "The magnetic order is undecided, since the lowest states are too close to rank with confidence."]}, "run_times": {"relaxation_and_ground_state": ["The learned potential PET-OMat, first guess at the structure, which DFT may not use (18 atoms): 11 s on 4 vCPUs (AMD EPYC).", "r²SCAN single point, 2 runs (18 atoms): 8 s (180 k-points, light settings) and 15 s (32 k-points, spin-polarised) on 4 vCPUs (AMD EPYC).", "r²SCAN single point, 15 runs (spin-polarised): from 8 s (18 atoms, 180 k-points, light settings) to 49 s (36 atoms, 180 k-points) on 16 vCPUs (AMD EPYC), summing to 4.5 min.", "r²SCAN relaxation, 2 runs (spin-polarised): 15 s (18 atoms, 160 k-points, 6 steps) and 47 s (36 atoms, 96 k-points, 4 steps) on 16 vCPUs (AMD EPYC).", "r²SCAN single point with band energies (18 atoms, 360 k-points, bands at 99 k-points, spin-polarised): 25 s on 16 vCPUs (AMD EPYC).", "r²SCAN single point with density of states (18 atoms, 108 k-points, 864-point k-mesh for the density of states, spin-polarised): 16 s on 16 vCPUs (AMD EPYC).", "r²SCAN+SOC single point with density of states (18 atoms, 108 k-points, 864-point k-mesh for the density of states): 56 s on 16 vCPUs (AMD EPYC).", "Together these used 2.0 vCPU-hours."]}}